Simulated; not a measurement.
{"material": "amorphous SiO₂/largely crystalline HfO₂ with an oxide layer of 75% Dy and 25% Gd", "family": "dipole layers between amorphous silica and largely crystalline hafnia", "design": {"dopant": "Gd", "codopant": "Dy", "share": 75}, "added_cations_1e14_per_cm2": {"Dy": 5.44, "Gd": 1.81}, "method": "Learned potentials made this structure. NEP89 quenched the two films, and PET-MAD relaxed them, and then, with every mass set to 25 u, melted the middle of the stack at 5000 K, held it at 3200 K for 4.5 ps, cooled it to 1400 K in 9 ps and then to 100 K, and relaxed it. r²SCAN in VASP at 420 eV (PAW, Γ point, dipole correction) then relaxed it for up to 12 steps, towards 0.12 eV/Å. Atoms tagged 0 stayed where the potentials put them, and those tagged 2 moved as one body. A threshold shift is the vacuum step of a blank, which is the same stack with a layer of HfO₂, less this stack's. The learned potential is poor for open 4f shells, so it melted Y in place of Dy, and only the DFT relaxation tells the two apart. There Dy is trivalent, with its 4f electrons held in the core, so their levels are left out of the gap. The learned potential is poor for open 4f shells, so it melted Y in place of Gd, and only the DFT relaxation tells the two apart. There Gd is trivalent, with its 4f electrons held in the core, so their levels are left out of the gap. Our DFT code has no PAW file of Eu, Gd or Yb with 4f in the core, so VASP calculated these cells. The undoped ones are our DFT code's.", "check_against_measurements": "This method missed its check: for six elements, differences between mean shifts were 0.32 V off, where 0.25 was allowed and predicting no change gives 0.44. That supports a large change's direction, and not its size. The other quantities are unchecked. Measured with Dy alone, in other stacks: about −0.25 V from a 1 nm cap, of which an unknown share reached the interface (Van Elshocht et al., Journal of Vacuum Science and Technology B 27, 209, 2009). Measured with Gd alone, in other stacks: about −0.35 V from a cap of unknown dose, though +0.11 V without the gate's silicon overlayer (Caraveo-Frescas et al., Applied Physics Letters, 2012).", "limits": "There is no silicon channel, gate metal or fixed charge, and the layer was put at the interface by hand. The potentials have no explicit long-range electrostatics. PET-MAD's energies favour large dipoles more than r²SCAN's do, so it probably exaggerates differences between layers. The slab's free faces can set its gap. The melt's height is fixed by an assumed volume for each oxide, which the added thickness mostly repeats.", "note": "This is one small glass. Its step scatters from glass to glass by 0.6 to 1.2 V, depending on the layer, so only the mean of many is a prediction. A state's shares are of its weight inside VASP's PAW spheres, and another division would give other shares.", "caution": "Some of these results are doubtful; see the notes after them.", "zero_of_the_shifts": "The blank only adds HfO₂ to HfO₂, which should shift nothing, yet its vacuum step lies 0.26 ± 0.05 V from that of the stack with no layer, for an unknown cause. So the zero of these shifts is unsure by about that much, and those from the blank were mostly more negative than the measured ones.", "threshold_shift_of_all_cells_V": {"mean": -0.451, "standard_error": 0.075, "cells": 128, "mean_from_the_stack_with_no_layer": -0.186}, "r2SCAN": {"vacuum_step_hafnia_less_silica_eV": -1.456, "slab_gap_eV": 4.289, "highest_filled_state_shares": {"O": 0.9, "Si": 0.0, "Hf": 0.04, "Dy": 0.04, "Gd": 0.02}, "lowest_empty_state_shares": {"O": 0.14, "Si": 0.0, "Hf": 0.86, "Dy": 0.0, "Gd": 0.0}, "threshold_shift_V": -0.45, "largest_force_left_eV_per_angstrom": 0.26, "dopants": {"Dy": {"effective_coordination_number": 5.05, "oxygen_bond_angstrom": 2.247, "share_of_its_oxygens_on_Si": 0.59, "share_of_its_oxygens_on_Hf": 0.48}, "Gd": {"effective_coordination_number": 4.98, "oxygen_bond_angstrom": 2.301, "share_of_its_oxygens_on_Si": 0.4, "share_of_its_oxygens_on_Hf": 0.5}}, "Si_O_Si_bridges": 40, "oxygens_on_one_Si": 16, "O_O_bonds": 0}, "structure_from_the_learned_potentials": {"cell_angstrom": [10.5, 10.5, 30.0], "elements": "O O O O O Si O Si O O O O Si O Si O Si O Si O O O O Si O Si Si Si O Si O O O Si O Si Si O Si Si O O Si O O Si O Si O O O O O O O Si Si O O O O Si O O O O O O Si O O Si O Hf O O O O Hf Hf O O Hf O O Hf O O Hf O Hf O O O O O Hf O Hf O O O O O O O Hf O O O Hf Hf Hf O O Hf O Hf Hf O O O Hf Hf Hf O O O O O O Hf Hf Hf O O Hf O O O O O O Hf O O O O O O Dy O Dy Dy Gd O O Dy O O Gd Dy O Dy", "tags": "00010111010101100110000000010110111000000010110111001100010111111011110112222121121122112121222212112222122121122112121222111122211211121111121211111111111111111111", "positions_angstrom": [[1.98, 3.914, 8.235], [7.871, 2.614, 8.353], [5.545, 5.747, 6.857], [5.132, 8.403, 10.85], [4.013, 0.08, 6.277], [1.39, 1.015, 14.711], [4.587, 5.829, 13.229], [0.637, 5.109, 11.871], [9.98, 6.447, 5.475], [3.005, 2.648, 12.281], [4.756, 4.007, 8.625], [7.181, 6.443, 12.636], [0.583, 4.335, 8.965], [7.186, 9.724, 10.025], [4.072, 9.137, 11.866], [0.914, 9.46, 9.215], [7.845, 2.907, 6.738], [0.979, 2.336, 15.591], [2.017, 0.064, 9.822], [8.814, 4.104, 6.217], [8.344, 1.584, 5.903], [6.611, 7.559, 8.534], [1.002, 4.284, 5.822], [5.262, 9.753, 6.893], [1.362, 9.98, 6.701], [8.335, 0.04, 6.425], [10.143, 5.045, 6.316], [8.698, 7.01, 12.959], [5.351, 8.254, 6.27], [10.034, 3.029, 15.994], [9.502, 9.478, 17.137], [2.798, 0.661, 8.529], [9.726, 5.687, 12.509], [0.57, 9.514, 16.652], [0.907, 1.197, 13.167], [9.176, 7.733, 6.114], [5.084, 4.227, 7.055], [10.095, 8.07, 7.41], [2.203, 3.553, 6.647], [0.196, 9.522, 7.766], [6.27, 3.27, 6.487], [4.989, 9.603, 8.48], [1.53, 2.158, 12.005], [9.394, 0.018, 7.68], [8.867, 1.792, 10.878], [5.838, 3.887, 9.958], [2.123, 1.965, 6.342], [3.118, 6.512, 13.335], [7.497, 1.345, 13.107], [6.427, 3.974, 12.966], [6.756, 10.362, 6.764], [8.835, 9.25, 5.496], [3.284, 8.014, 12.744], [4.73, 10.247, 12.914], [10.26, 2.956, 9.138], [2.582, 0.539, 6.929], [6.294, 7.138, 6.987], [2.984, 9.862, 10.901], [7.734, 7.048, 6.306], [2.586, 6.37, 14.864], [5.489, 5.206, 10.858], [5.935, 5.418, 12.422], [7.697, 4.026, 10.262], [1.948, 5.753, 12.495], [1.325, 1.3, 10.633], [10.331, 5.324, 7.918], [5.629, 2.455, 10.594], [0.733, 5.245, 10.279], [8.71, 2.819, 9.663], [0.468, 3.48, 12.103], [3.7, 4.014, 6.239], [6.007, 8.799, 9.491], [7.085, 7.548, 18.735], [1.799, 7.231, 22.997], [5.297, 0.548, 24.525], [0.049, 0.862, 22.698], [5.296, 3.355, 24.463], [8.727, 2.134, 20.826], [8.8, 1.981, 22.992], [4.728, 0.026, 15.188], [1.515, 9.679, 20.078], [1.797, 0.548, 24.52], [3.385, 3.697, 20.405], [2.986, 1.145, 14.901], [5.3, 8.608, 24.471], [5.3, 7.232, 23.001], [4.588, 5.16, 20.093], [0.022, 4.382, 16.678], [3.55, 9.897, 24.096], [3.648, 7.517, 18.549], [0.051, 9.899, 24.094], [5.308, 7.85, 20.813], [3.548, 0.863, 22.704], [8.799, 5.796, 24.522], [5.294, 5.795, 24.524], [7.053, 8.64, 22.519], [2.011, 0.876, 19.184], [0.049, 6.115, 22.702], [5.299, 1.135, 18.975], [3.707, 8.966, 15.571], [1.797, 5.795, 24.518], [3.548, 6.115, 22.702], [1.795, 3.355, 24.457], [7.048, 6.116, 22.709], [5.485, 7.199, 16.604], [3.542, 3.385, 22.507], [0.046, 4.644, 24.087], [6.68, 10.215, 19.155], [0.048, 8.635, 22.516], [4.133, 5.019, 17.149], [7.199, 3.438, 20.291], [3.545, 4.645, 24.088], [5.298, 1.981, 22.995], [0.248, 1.918, 18.986], [3.878, 10.408, 19.733], [7.05, 9.898, 24.1], [5.329, 2.378, 20.738], [1.798, 1.98, 22.989], [7.189, 8.723, 20.384], [1.802, 8.606, 24.466], [8.797, 3.357, 24.461], [0.044, 3.386, 22.504], [0.142, 3.331, 20.401], [3.438, 7.312, 16.485], [0.07, 8.315, 20.37], [0.613, 10.167, 15.135], [7.047, 3.389, 22.509], [7.049, 0.866, 22.711], [8.8, 8.607, 24.474], [9.104, 3.232, 14.639], [4.761, 0.99, 17.052], [7.047, 4.646, 24.093], [5.297, 6.075, 18.464], [3.403, 8.49, 20.314], [8.682, 7.266, 20.862], [8.804, 0.549, 24.522], [8.654, 6.171, 18.959], [1.896, 2.075, 20.928], [7.02, 2.252, 18.697], [9.052, 9.685, 20.168], [6.695, 10.068, 15.472], [3.557, 8.639, 22.515], [9.066, 4.528, 20.075], [8.8, 7.234, 23.002], [1.544, 0.016, 17.473], [8.896, 7.21, 14.558], [1.85, 7.355, 20.95], [8.597, 6.372, 16.987], [1.649, 4.538, 20.092], [9.077, 1.964, 16.773], [8.284, 10.305, 11.656], [10.42, 7.074, 18.864], [8.81, 0.826, 18.733], [10.444, 6.375, 15.968], [7.464, 1.629, 15.258], [6.899, 4.934, 18.919], [8.998, 8.353, 12.177], [8.475, 3.283, 12.558], [3.43, 2.463, 18.693], [5.353, 2.182, 14.895], [7.483, 8.15, 16.427], [5.063, 2.087, 12.61], [1.276, 8.025, 16.598], [3.74, 2.926, 16.416]]}, "structure_after_r2SCAN": {"cell_angstrom": [10.5, 10.5, 30.0], "elements": "O O O O O Si O Si O O O O Si O Si O Si O Si O O O O Si O Si Si Si O Si O O O Si O Si Si O Si Si O O Si O O Si O Si O O O O O O O Si Si O O O O Si O O O O O O Si O O Si O Hf O O O O Hf Hf O O Hf O O Hf O O Hf O Hf O O O O O Hf O Hf O O O O O O O Hf O O O Hf Hf Hf O O Hf O Hf Hf O O O Hf Hf Hf O O O O O O Hf Hf Hf O O Hf O O O O O O Hf O O O O O O Dy O Dy Dy Gd O O Dy O O Gd Dy O Dy", "tags": "00010111010101100110000000010110111000000010110111001100010111111011110112222121121122112121222212112222122121122112121222111122211211121111121211111111111111111111", "positions_angstrom": [[1.98, 3.914, 8.235], [7.871, 2.614, 8.353], [5.545, 5.747, 6.857], [5.007, 8.177, 10.723], [4.013, 0.08, 6.277], [1.005, 0.409, 14.598], [4.684, 5.742, 13.282], [0.65, 4.896, 11.923], [9.98, 6.447, 5.475], [2.849, 2.247, 12.592], [4.756, 4.007, 8.625], [7.296, 5.95, 12.643], [0.583, 4.335, 8.965], [7.114, 9.598, 10.184], [3.955, 8.843, 11.769], [0.914, 9.46, 9.215], [7.845, 2.907, 6.738], [0.721, 1.69, 15.613], [2.027, 0.027, 9.812], [8.814, 4.104, 6.217], [8.344, 1.584, 5.903], [6.611, 7.559, 8.534], [1.002, 4.284, 5.822], [5.262, 9.753, 6.893], [1.362, 9.98, 6.701], [8.335, 0.04, 6.425], [10.143, 5.045, 6.316], [8.684, 6.7, 13.14], [5.351, 8.254, 6.27], [9.769, 2.375, 16.088], [9.114, 8.735, 17.058], [2.798, 0.661, 8.529], [9.88, 5.553, 12.718], [0.13, 8.878, 16.456], [0.535, 0.85, 13.081], [9.176, 7.733, 6.114], [5.084, 4.227, 7.055], [10.095, 8.07, 7.41], [2.203, 3.553, 6.647], [0.196, 9.522, 7.766], [6.27, 3.27, 6.487], [4.989, 9.603, 8.48], [1.378, 1.908, 12.108], [9.394, 0.018, 7.68], [8.856, 1.653, 10.858], [5.783, 3.732, 9.974], [2.123, 1.965, 6.342], [3.128, 6.198, 13.246], [7.406, 0.988, 13.056], [6.252, 3.593, 13.003], [6.756, 10.362, 6.764], [8.835, 9.25, 5.496], [3.148, 7.71, 12.618], [4.648, 9.867, 12.854], [10.26, 2.956, 9.138], [2.582, 0.539, 6.929], [6.294, 7.138, 6.987], [2.942, 9.741, 10.874], [7.734, 7.048, 6.306], [2.508, 5.923, 14.708], [5.427, 5.005, 10.926], [5.926, 5.102, 12.473], [7.61, 3.839, 10.348], [2.138, 5.322, 12.309], [1.32, 1.229, 10.634], [10.331, 5.324, 7.918], [5.45, 2.291, 10.543], [0.594, 5.156, 10.337], [8.712, 2.741, 9.683], [0.398, 3.275, 12.168], [3.7, 4.014, 6.239], [5.96, 8.737, 9.501], [6.548, 6.584, 18.663], [1.234, 6.166, 22.886], [4.732, -0.517, 24.414], [-0.516, -0.204, 22.587], [4.731, 2.29, 24.352], [8.174, 1.099, 20.754], [8.235, 0.916, 22.881], [4.47, -0.552, 15.001], [0.948, 8.605, 19.829], [1.232, -0.517, 24.409], [2.824, 2.688, 20.324], [2.591, 0.335, 14.749], [4.736, 7.543, 24.36], [4.735, 6.167, 22.89], [3.918, 4.21, 20.019], [-0.239, 3.654, 16.9], [2.985, 8.832, 23.985], [3.065, 6.539, 18.473], [-0.514, 8.834, 23.983], [4.751, 6.835, 20.708], [2.984, -0.202, 22.594], [8.235, 4.731, 24.411], [4.73, 4.73, 24.413], [6.488, 7.575, 22.408], [1.495, -0.124, 19.124], [-0.516, 5.05, 22.591], [4.765, 0.163, 18.866], [3.512, 8.411, 15.596], [1.233, 4.73, 24.407], [2.984, 5.05, 22.591], [1.23, 2.29, 24.346], [6.484, 5.051, 22.598], [4.937, 6.316, 16.608], [2.978, 2.32, 22.396], [-0.518, 3.579, 23.976], [6.12, 9.215, 19.064], [-0.516, 7.57, 22.405], [3.765, 3.895, 17.168], [6.664, 2.397, 20.214], [2.98, 3.58, 23.977], [4.733, 0.916, 22.884], [-0.299, 0.84, 18.98], [3.346, 9.38, 19.603], [6.485, 8.833, 23.989], [4.792, 1.361, 20.637], [1.233, 0.915, 22.878], [6.634, 7.727, 20.284], [1.237, 7.541, 24.355], [8.233, 2.292, 24.35], [-0.521, 2.321, 22.393], [-0.418, 2.294, 20.318], [2.99, 6.822, 16.406], [-0.489, 7.28, 20.233], [0.097, 9.616, 14.965], [6.482, 2.324, 22.398], [6.484, -0.199, 22.6], [8.236, 7.542, 24.363], [8.902, 2.741, 14.731], [4.358, 0.231, 16.941], [6.482, 3.581, 23.982], [4.674, 5.094, 18.391], [2.844, 7.48, 20.224], [8.146, 6.22, 20.749], [8.239, -0.516, 24.411], [7.998, 5.132, 18.876], [1.344, 1.039, 20.852], [6.509, 1.261, 18.602], [8.5, 8.649, 20.058], [6.397, 9.45, 15.437], [2.993, 7.574, 22.404], [8.518, 3.471, 19.922], [8.235, 6.169, 22.891], [1.154, -0.667, 17.273], [8.646, 6.738, 14.765], [1.264, 6.345, 20.841], [7.887, 5.34, 16.903], [1.077, 3.492, 20.016], [8.781, 1.279, 16.78], [8.434, 10.077, 11.681], [9.771, 6.146, 18.604], [8.291, -0.166, 18.626], [9.923, 5.706, 16.384], [7.167, 1.054, 15.248], [6.28, 3.98, 18.994], [8.886, 8.11, 12.437], [8.347, 2.97, 12.652], [2.885, 1.44, 18.657], [5.019, 1.503, 14.822], [6.904, 7.311, 16.369], [4.945, 1.709, 12.539], [0.877, 7.412, 16.406], [3.176, 2.02, 16.395]]}, "notes_on_the_results": {"known_limit": "Where our DFT code holds a lanthanide's 4f shell in the core, it uses pslibrary's PAW files with an added f projector. That projector was set by agreement with VASP, so a repeat in VASP isn't wholly independent. "}, "run_times": ["melt and quench of 2 cells with the learned potential PET-MAD, 64 runs (164 atoms): 3,601 to 6,739 s each on 4 vCPUs (AMD EPYC).", "r²SCAN relaxation in VASP, 128 runs (164 atoms): 1,107 to 6,938 s each on 16 vCPUs (AMD EPYC, Intel Xeon).", "HSE06 single point in VASP, 4 runs (164 atoms): 1,391 to 2,169 s each on 16 vCPUs (AMD EPYC, Intel Xeon)."]}